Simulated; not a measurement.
{"formula": "Sr7TeI12", "space_group": "R-3", "property": "Bader charges", "method": {"name": "r²SCAN+rVV10, with Bader's analysis of the density", "program": "our DFT code", "known_error": "In our tests on over 100 crystals, our DFT code's and VASP's mean charges of an element differed by 0.01 e in the median, and by about 0.3 e at most, in perchlorates, where our DFT code's match a calculation with all the electrons."}, "notes": ["A Bader charge is not an oxidation state: in a salt it's usually smaller, and in an alloy it also counts how the atoms share the space.", "Our own script averages the atoms' charges, and gives any maximum of the density on a bond between two like atoms of a non-metal or metalloid to those atoms.", "The values leave out spin–orbit coupling.", "The remaining notes are on the crystal's structure and ground state.", "The gap of a halide in r²SCAN+rVV10 is typically 25 to 35% too narrow, by our tests.", "With spin–orbit coupling a gap in r²SCAN+rVV10 is usually too narrow, so it needn't be nearer the real one than the gap without."], "caution": "The crystal's structure or ground state is in some doubt; see the notes after the results.", "values": {"mean_charges_e": {"Sr": 1.54, "Te": -1.47, "I": -0.77}, "mean_basin_volumes_Å3": {"Sr": 20.4, "Te": 53.4, "I": 58.4}}, "structure": {"cell": {"a": 16.708, "c": 11.486}, "sites": [["Sr", "3a", 0, 0, 0], ["Sr", "18f", 0.0477, 0.181, 0.3306], ["Te", "3b", 0, 0, 0.5], ["I", "18f", 0.0276, 0.5888, 0.1631], ["I", "18f", 0.0477, 0.1775, 0.833]], "relaxed_in": "r²SCAN+rVV10", "starting_structure": "a calculated one from the Alexandria database"}, "ground_state": {"method": "r²SCAN+rVV10", "program": "our DFT code", "energy_above_hull_meV_per_atom": 37, "magnetic_order": "none"}, "notes_on_the_results": {"notes": ["The basins leave out 3% of the cell, where the density is under 0.001 electrons per bohr³.", "The remaining notes are on the crystal's structure and ground state.", "The ground state's band edges weren't searched for again with spin–orbit coupling, so its gap with that may be too wide."]}, "run_times": {"this_property": ["Our DFT code, r²SCAN+rVV10 single point with Bader charges (20 atoms, 54 k-points): 26 s on 16 vCPUs (Intel Xeon)."]}}